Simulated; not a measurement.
{"formula": "Li2Sr6Cr2ON8", "space_group": "P-1", "property": "phonon spectrum", "method": {"name": "harmonic phonons by finite displacements in r²SCAN", "program": "The DFT code for the forces and phonopy 4.13 for the interpolation, with our own scripts for the force constants and sums", "known_error": "In our tests of r²SCAN on insulators without moments, the highest optical frequency at Γ, without any longitudinal shift, was typically 1.3% from the measured one (91 crystals) and the entropy at 298 K 1.2% (62), with nine in ten within about 6 and 4%, but one soft polar mode was 30% too low."}, "notes": ["The force constants are from frozen waves at 8 distinct wavevectors, on a superlattice that is at least 12 Å across.", "The LO–TO splitting is from Born charges and ε∞ found by perturbation theory with r²SCAN.", "The sums over the modes are given whether or not the crystal survives to each temperature, and leave out anharmonicity and thermal expansion.", "An instability between the calculated wavevectors could be missed, as could a weak one to a uniform strain.", "The Debye temperature is that of a Debye spectrum with the same mean frequency, and can lie far from the usual one, which rests on the sound waves.", "The dispersion's lines are in the reciprocal axes of the conventional cell, and run from Γ up to the wave that doubles the primitive cell. A point with * is interpolated, which is least sure for the lowest branches, and can make a real mode imaginary. At ζ = 0 the longitudinal modes have their shift for that direction.", "Wavevectors q are in the reciprocal axes of the conventional cell.", "The remaining notes are on the crystal's structure and ground state.", "The gap in r²SCAN is typically 20 to 30% too narrow, by our tests."], "values": {"has_imaginary_modes": false, "highest_frequency_cm-1": 862, "optical_frequencies_at_gamma_cm-1": [66, 81, 92, 104, 113, 114, 124, 128, 136, 141, 143, 152, 157, 163, 168, 174, 181, 200, 219, 223, 227, 236, 243, 257, 273, 276, 281, 316, 332, 381, 385, 396, 410, 426, 430, 438, 447, 447, 467, 476, 477, 480, 497, 498, 537, 546, 732, 732, 757, 767, 778, 801, 853, 860], "frequencies_at_zone_boundary_cm-1": {"q = (0, 0, 1/2)": [57, 67, 77, 78, 85, 88, 100, 101, 109, 122, 122, 125, 131, 144, 150, 151, 161, 165, 166, 190, 214, 220, 233, 235, 255, 258, 260, 269, 275, 296, 303, 336, 385, 386, 397, 415, 419, 436, 444, 446, 454, 465, 471, 477, 486, 489, 499, 539, 551, 732, 732, 764, 765, 804, 850, 854, 857], "q = (1/2, 1/2, 0)": [58, 67, 86, 91, 94, 96, 106, 107, 116, 125, 131, 131, 137, 141, 148, 152, 158, 170, 185, 197, 199, 218, 219, 234, 242, 248, 251, 268, 272, 297, 308, 333, 372, 383, 398, 415, 425, 427, 428, 448, 461, 469, 470, 476, 476, 503, 507, 539, 550, 737, 748, 756, 772, 783, 841, 856, 862], "q = (0, 1/2, 0)": [61, 73, 76, 78, 90, 100, 104, 110, 120, 122, 129, 130, 133, 148, 150, 153, 156, 174, 175, 184, 197, 224, 226, 228, 234, 261, 266, 271, 275, 293, 314, 333, 382, 395, 398, 421, 427, 430, 436, 443, 444, 457, 467, 473, 480, 489, 504, 536, 564, 735, 737, 775, 792, 810, 811, 859, 859], "q = (1/2, 0, 1/2)": [62, 71, 71, 93, 100, 103, 105, 106, 112, 119, 126, 129, 136, 144, 160, 166, 168, 178, 182, 201, 203, 219, 224, 227, 238, 246, 264, 266, 275, 284, 308, 338, 371, 389, 400, 415, 419, 426, 437, 444, 453, 454, 467, 468, 491, 501, 509, 539, 542, 737, 738, 758, 796, 817, 817, 857, 858], "q = (1/2, 1/2, 1/2)": [63, 75, 82, 85, 89, 102, 108, 113, 116, 124, 132, 133, 138, 147, 148, 156, 165, 173, 186, 199, 210, 216, 223, 227, 231, 234, 249, 268, 269, 299, 306, 332, 373, 385, 402, 408, 425, 432, 442, 445, 446, 466, 467, 476, 480, 493, 505, 537, 557, 732, 749, 750, 792, 794, 834, 855, 861], "q = (0, 1/2, 1/2)": [67, 69, 75, 79, 84, 91, 93, 108, 120, 122, 126, 133, 144, 144, 148, 158, 163, 169, 177, 188, 200, 229, 231, 233, 247, 249, 258, 260, 281, 295, 315, 329, 384, 396, 400, 423, 427, 429, 436, 447, 448, 457, 461, 470, 477, 499, 504, 539, 561, 734, 735, 739, 775, 827, 830, 856, 860], "q = (1/2, 0, 0)": [69, 71, 75, 85, 89, 94, 102, 109, 120, 125, 128, 130, 136, 146, 155, 159, 163, 173, 182, 196, 205, 212, 229, 234, 244, 252, 257, 272, 276, 298, 299, 334, 370, 392, 401, 410, 424, 427, 439, 442, 451, 463, 471, 473, 476, 493, 512, 536, 541, 748, 753, 771, 778, 804, 820, 857, 860]}, "dispersion_cm-1": {"(ζ, 0, 0)": {"ζ = 0": [0, 0, 0, 69, 81, 94, 104, 114, 116, 126, 129, 136, 141, 145, 152, 161, 163, 169, 174, 193, 200, 222, 223, 236, 243, 244, 270, 276, 281, 291, 316, 332, 382, 390, 396, 410, 426, 431, 438, 447, 453, 467, 476, 478, 481, 498, 509, 537, 546, 731, 751, 765, 767, 801, 831, 859, 860], "ζ = 1/4*": [45, 47, 69, 73, 87, 92, 99, 109, 120, 125, 128, 131, 136, 144, 150, 159, 163, 176, 182, 194, 200, 214, 228, 234, 244, 250, 264, 271, 285, 289, 308, 333, 378, 389, 399, 415, 423, 429, 434, 445, 456, 460, 469, 477, 489, 493, 507, 537, 543, 742, 752, 766, 773, 800, 828, 859, 859], "ζ = 1/2": [69, 71, 75, 85, 89, 94, 102, 109, 120, 125, 128, 130, 136, 146, 155, 159, 163, 173, 182, 196, 205, 212, 229, 234, 244, 252, 257, 272, 276, 298, 299, 334, 370, 392, 401, 410, 424, 427, 439, 442, 451, 463, 471, 473, 476, 493, 512, 536, 541, 748, 753, 771, 778, 804, 820, 857, 860]}, "(0, ζ, 0)": {"ζ = 0": [0, 0, 0, 66, 81, 95, 104, 114, 115, 124, 129, 136, 141, 144, 152, 161, 163, 168, 174, 181, 200, 219, 223, 236, 243, 256, 272, 276, 280, 283, 316, 332, 383, 386, 396, 410, 429, 434, 438, 447, 455, 467, 476, 477, 481, 498, 499, 537, 562, 731, 745, 767, 777, 801, 829, 857, 860], "ζ = 1/4*": [43, 44, 69, 77, 83, 93, 102, 113, 115, 120, 127, 133, 139, 143, 149, 156, 169, 172, 177, 181, 196, 221, 224, 232, 239, 261, 268, 274, 276, 286, 316, 333, 383, 392, 396, 415, 427, 434, 438, 444, 451, 460, 468, 475, 484, 493, 503, 537, 563, 733, 740, 771, 790, 797, 824, 858, 860], "ζ = 1/2": [61, 73, 76, 78, 90, 100, 104, 110, 120, 122, 129, 130, 133, 148, 150, 153, 156, 174, 175, 184, 197, 224, 226, 228, 234, 261, 266, 271, 275, 293, 314, 333, 382, 395, 398, 421, 427, 430, 436, 443, 444, 457, 467, 473, 480, 489, 504, 536, 564, 735, 737, 775, 792, 810, 811, 859, 859]}, "(0, 0, ζ)": {"ζ = 0": [0, 0, 0, 81, 86, 102, 104, 113, 114, 124, 129, 136, 141, 145, 152, 163, 163, 168, 174, 188, 200, 223, 227, 236, 243, 256, 262, 276, 279, 284, 316, 333, 382, 385, 396, 410, 427, 432, 438, 447, 449, 467, 476, 480, 482, 498, 498, 537, 554, 731, 735, 760, 767, 801, 849, 853, 860], "ζ = 1/4*": [36, 41, 52, 76, 86, 95, 108, 111, 114, 119, 126, 130, 136, 147, 152, 159, 159, 166, 168, 192, 203, 223, 232, 238, 244, 258, 263, 272, 277, 288, 311, 334, 383, 385, 396, 411, 426, 433, 441, 447, 451, 466, 473, 479, 484, 494, 498, 538, 552, 731, 734, 761, 767, 803, 849, 853, 859], "ζ = 1/2": [57, 67, 77, 78, 85, 88, 100, 101, 109, 122, 122, 125, 131, 144, 150, 151, 161, 165, 166, 190, 214, 220, 233, 235, 255, 258, 260, 269, 275, 296, 303, 336, 385, 386, 397, 415, 419, 436, 444, 446, 454, 465, 471, 477, 486, 489, 499, 539, 551, 732, 732, 764, 765, 804, 850, 854, 857]}}, "density_of_states": {"bin_width_cm-1": 50, "percent_of_modes": [1, 10, 15, 10, 9, 8, 4, 5, 9, 10, 4, 1, 0, 0, 4, 4, 3, 4]}, "mean_frequency_cm-1": 345, "mean_frequency_by_element_cm-1": {"Li": 445, "Sr": 136, "Cr": 421, "O": 306, "N": 464}, "debye_temperature_of_the_mean_frequency_K": 663, "widest_gap_cm-1": 154, "branch_groups": [{"branches": 31, "range_cm-1": [0, 317], "kinetic_energy_percent": {"Sr": 57, "N": 27}}, {"branches": 1, "range_cm-1": [329, 338], "kinetic_energy_percent": {"O": 41, "N": 33, "Li": 18}}, {"branches": 3, "range_cm-1": [370, 402], "kinetic_energy_percent": {"Li": 50, "O": 25, "N": 20}}, {"branches": 12, "range_cm-1": [408, 512], "kinetic_energy_percent": {"N": 69, "Li": 18}}, {"branches": 2, "range_cm-1": [535, 574], "kinetic_energy_percent": {"Li": 82, "N": 12}}, {"branches": 8, "range_cm-1": [728, 862], "kinetic_energy_percent": {"N": 76, "Cr": 22}}], "zero_point_energy_meV_per_atom": 64.2, "vibrational_free_energy_meV_per_atom": {"50 K": 64, "100 K": 62, "200 K": 51, "298 K": 32, "600 K": -61, "1000 K": -241}, "vibrational_entropy_J_per_K_mol_atoms": {"50 K": 1.8, "100 K": 6.1, "200 K": 14.7, "298 K": 21.7, "600 K": 36.8, "1000 K": 48.9}, "isochoric_heat_capacity_J_per_K_mol_atoms": {"50 K": 3.8, "100 K": 9.1, "200 K": 15.8, "298 K": 19.3, "600 K": 23.1, "1000 K": 24.2}, "isochoric_specific_heat_at_298_K_J_per_g_K": 0.475, "mean_on_site_force_constant_N_per_m": {"Li": 85, "Sr": 115, "Cr": 742, "O": 105, "N": 219}, "rms_displacement_along_one_axis_at_298_K_Å": {"Li": 0.103, "Sr": 0.089, "Cr": 0.065, "O": 0.116, "N": 0.089}, "rms_displacement_along_one_axis_at_0_K_Å": {"Li": 0.078, "Sr": 0.041, "Cr": 0.036, "O": 0.068, "N": 0.059}, "rms_displacement_by_axis_at_298_K_Å": {"Li": {"a": 0.105, "b": 0.1, "c": 0.1}, "Sr": {"a": 0.089, "b": 0.086, "c": 0.096}, "Cr": {"a": 0.066, "b": 0.063, "c": 0.07}, "O": {"a": 0.096, "b": 0.096, "c": 0.139}, "N": {"a": 0.093, "b": 0.087, "c": 0.092}}}, "structure": {"cell": {"a": 6.146, "b": 6.823, "c": 7.523, "alpha": 82.3, "beta": 75.16, "gamma": 70.02}, "sites": [["Li", "2i", 0.2746, 0.9906, 0.0912], ["Sr", "2i", 0.2008, 0.6886, 0.4665], ["Sr", "2i", 0.206, 0.6357, 0.929], ["Sr", "2i", 0.299, 0.1197, 0.6986], ["Cr", "2i", 0.2878, 0.2875, 0.2505], ["O", "1a", 0, 0, 0], ["N", "2i", 0.0348, 0.5096, 0.2656], ["N", "2i", 0.214, 0.0696, 0.3562], ["N", "2i", 0.4217, 0.2444, 0.0208], ["N", "2i", 0.4859, 0.3191, 0.3647]], "relaxed_in": "r²SCAN", "starting_structure": "a measured one from the Crystallography Open Database"}, "ground_state": {"method": "r²SCAN", "program": "dft", "energy_above_hull_meV_per_atom": 0, "magnetic_order": "none"}, "notes_on_the_results": {"notes": ["The optical frequencies at Γ are without the shift of the longitudinal modes, which takes none above the highest.", "The zone's boundary is listed only where a wave doubles the cell. The softest mode there has 86% of its kinetic energy on Sr, and moves the atoms mostly along a. Sr moves furthest."]}, "run_times": {"this_property": ["r²SCAN single point, 276 runs: from 10 s (19 atoms, 96 k-points) to 94 s (38 atoms, 48 k-points) on 16 vCPUs, summing to 3.3 h.", "r²SCAN DFPT permittivity and Born charges with their ground state (19 atoms, 60 k-points, further k-points of its own for the field's response): 18 s on 16 vCPUs (AMD EPYC).", "phonopy, phonon spectrum and thermal properties from given force constants (19 atoms): 9 s on 4 vCPUs (AMD EPYC).", "phonopy, phonon density of states from given force constants (19 atoms): 4 s on 4 vCPUs (AMD EPYC).", "phonopy, phonon dispersion from given force constants (19 atoms): 1 s on 4 vCPUs (AMD EPYC).", "Together these used 53 vCPU-hours."]}}